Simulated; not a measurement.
{"formula": "NbVS2", "space_group": "Pnma", "property": "Bader charges", "method": {"name": "r²SCAN, with Bader's analysis of the density", "program": "our DFT code", "known_error": "In our tests on over 100 crystals, our DFT code's and VASP's mean charges of an element differed by 0.01 e in the median, and by about 0.3 e at most, in perchlorates, where our DFT code's match a calculation with all the electrons."}, "notes": ["Sites are numbered by element in the order of the structure's list, and are given only where an element's atoms differ by 0.05 e or more.", "A Bader charge is not an oxidation state: in a salt it's usually smaller, and in an alloy it also counts how the atoms share the space.", "Our own script averages the atoms' charges, and gives any maximum of the density on a bond between two like atoms of a non-metal or metalloid to those atoms.", "Electrons between the atoms, as in an electride, count as an atom's unless the density has a maximum there.", "The remaining notes are on the crystal's structure and ground state.", "Without a U, r²SCAN can turn an insulating sulfide or selenide with moments into a metal, as r²SCAN did GaV₄S₈ in our tests, though most such metals had no gap in HSE06 either.", "r²SCAN can give a metal moments that are too large, or that the real one lacks, and can choose the wrong order."], "values": {"mean_charges_e": {"Nb": 1.3, "V": 1.18, "S": -1.24}, "charges_of_unlike_sites_e": {"S1": -1.19, "S2": -1.29}, "mean_basin_volumes_Å3": {"Nb": 14.1, "V": 10.5, "S": 19.4}}, "structure": {"cell": {"a": 5.674, "b": 3.249, "c": 13.756}, "sites": [["Nb", "4c", 0.0959, 0.25, 0.1905], ["V", "4c", 0.0664, 0.25, 0.4119], ["S", "4c", 0.2445, 0.25, 0.5653], ["S", "4c", 0.2408, 0.25, 0.8136]], "relaxed_in": "r²SCAN", "starting_structure": "a calculated one from the Alexandria database"}, "ground_state": {"method": "r²SCAN", "program": "our DFT code", "energy_above_hull_meV_per_atom": 153, "magnetic_order": "antiferromagnetic"}, "run_times": {"this_property": ["Our DFT code, r²SCAN single point with Bader charges (16 atoms, 360 k-points, spin-polarised): 79 s on 16 vCPUs (AMD EPYC)."]}}